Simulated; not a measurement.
{"material": "PbZr₀.₅Ti₀.₅O₃/PbHf₀.₇₅Sn₀.₂₅O₃ on PbZr₀.₇₅Ti₀.₂₅O₃(001)", "family": "junctions of perovskite oxides", "design": {"substrate": "PbZr0.75Ti0.25O3", "face": "001", "first": "PbZr0.5Ti0.5O3", "second": "PbHf0.75Sn0.25O3"}, "junction": "PbZr₀.₅Ti₀.₅O₃/PbHf₀.₇₅Sn₀.₂₅O₃ on PbZr₀.₇₅Ti₀.₂₅O₃(001)", "structure": "perovskite", "substrate": "PbZr₀.₇₅Ti₀.₂₅O₃", "face": "(001)", "method": {"program": "dft", "version": "0.2.0 for most permittivities and relaxations of superlattices", "settings": "PAW at 520 eV. Each layer is relaxed in r²SCAN as a strained bulk crystal. Its band edges are those of a dielectric-dependent hybrid, which is PBE0 with its share of exact exchange set once to the inverse of the layer's electronic permittivity in r²SCAN. r²SCAN adds the shifts from a finer k-mesh and from spin–orbit coupling. The potentials at the atoms of an r²SCAN superlattice line up the two layers, whose middles are held while the interfaces relax, and the barriers are the mean of its two interfaces'."}, "check_against_measurements": {"summary": "The barrier for holes was compared with five measured junctions (Schafranek et al., 2011; Treske et al., 2015; Baniecki et al., 2017; Kim et al., 2019; Hoffmann et al., 2026), which are too few for a verdict. Two of the five are photoemission values that their authors think 0.3 and 0.4 eV too small, and two more junctions were left out since laboratories disagree. Its mean error was 0.58 eV in a value, more than the measured values' mean size of 0.34 eV, and 0.43 eV in a change between two junctions, which beats predicting no change (0.73 eV) only through one of the five. Two barriers calculated as 1.1 eV were measured as 0.16 and 0.30 eV, and one calculated as −0.54 eV as 0.15 eV. HSE06, which hadn't been chosen beforehand, did better on the same five, with 0.37 eV in a value and 0.16 eV in a change. The barrier for electrons did worse than predicting no change, with a mean error of 1.2 eV on six junctions, whose values were derived from valence offsets and gaps, or from tunnelling fits that their authors call underestimates (Kim et al., 2017 and 2019; Cho et al., 2021). Alloys and the gaps are unchecked.", "properties": {"barrier for holes": {"bar": "missed, with too few cases, an error in a change of 0.43 eV, against a bar of 0.35 and 0.73 for predicting no change, and an error in a value of 0.58 eV, against a bar of 0.17", "least_change_taken_as_resolved": "0.75 eV"}}, "failed": {"barrier for electrons": "an error in a change of 0.83 eV, against a bar of 0.13 and 0.27 for predicting no change"}}, "warnings": "An alloy is one small ordered cell, the interfaces are undoped, and the atoms don't vibrate. Whether a layer could be grown, or would relax its strain, separate or take another structure, is untested. Each bulk layer keeps a centre of inversion, so a ferroelectric is calculated unpolarised. The superlattice's free planes can polarise. In five junctions with a titanate, barring their moves in the plane changed the r²SCAN line-up by up to 0.05 eV. Relaxed in the DFT code's r²SCAN, eleven alloys' lattice constants lay from 0.1% below to 0.8% above the interpolated ones, so an alloy's strains can be out by that much. Two B cations in equal amounts are in rock-salt order, whose gap may be far from a random alloy's. The layers share an AO plane at one interface and a BO₂ plane at the other, and the barriers are the mean of the two. Those planes leave no charge even where the cations' valences differ, so any electron gas is left out.", "definitions": "The barrier for electrons is the second layer's conduction edge less the first's, and that for holes is the first's valence edge less the second's. Of the four methods, the last is the result, and the only one that the check against measurements speaks of. The substrate only sets the lattice in the plane. Strain is positive under tension, against a lattice that in an alloy is interpolated linearly between calculated ones.", "barriers_from_the_first_layer_into_the_second_eV": {"r²SCAN": {"electrons": 0.775, "holes": 0.01}, "HSE06": {"electrons": 0.499, "holes": 0.041}, "dielectric-dependent hybrid": {"electrons": 0.629, "holes": 0.135}, "that hybrid with spin–orbit coupling": {"electrons": 0.337, "holes": 0.131}}, "calculated_alignment": "straddling (type I)", "layers": [{"material": "PbZr₀.₅Ti₀.₅O₃", "is_an_ordered_model_of_an_alloy": true, "strains_along_the_cell_vectors_in_the_plane_percent": [1.23, 1.23], "principal_strains_in_the_plane_percent": [1.23, 1.23], "strain_along_the_growth_percent": -1.22, "mean_bonds_A": {"Zr–O": 2.107, "Ti–O": 1.982}, "mean_B_O_B_angles_degrees": {"in the plane": 165.4, "across the plane": 162.0}, "electronic_permittivity_r2scan": 6.68, "share_of_exact_exchange": 0.15, "orbitals_of_the_edges_r2scan": {"valence": {"O 2p": 0.766, "Pb 6s": 0.229}, "conduction": {"O 2p": 0.013, "Zr 4d": 0.213, "Ti 3d": 0.747, "Pb 6p": 0.025}}, "gap_eV": {"r²SCAN": 2.404, "HSE06": 3.266, "dielectric-dependent hybrid": 3.194, "that hybrid with spin–orbit coupling": 3.165}, "structure_before_relaxing_A": {"symbols": ["O", "O", "O", "O", "O", "O", "O", "O", "O", "O", "O", "O", "Zr", "Ti", "Ti", "Zr", "Pb", "Pb", "Pb", "Pb"], "cell": [[5.775, 0.0, 0.0], [0.0, 5.775, 0.0], [0.0, 0.0, 8.009181]], "positions": [[1.299375, 1.588125, -0.200232], [4.186875, 1.299375, 0.200232], [1.588125, 4.475625, -0.200232], [4.475625, 4.186875, 0.200232], [0.288747, 0.0, 2.002295], [2.598753, 2.8875, 2.002295], [1.299375, 1.588125, 4.204822], [4.186875, 1.299375, 3.804359], [1.588125, 4.475625, 4.204822], [4.475625, 4.186875, 3.804359], [-0.288747, 0.0, 6.006885], [3.176247, 2.8875, 6.006885], [0.0, 0.0, 0.0], [2.8875, 2.8875, 0.0], [0.0, 0.0, 4.00459], [2.8875, 2.8875, 4.00459], [2.8875, 0.0, 2.002295], [0.0, 2.8875, 2.002295], [2.8875, 0.0, 6.006885], [0.0, 2.8875, 6.006885]]}, "structure_after_relaxing_A": {"symbols": ["O", "O", "O", "O", "O", "O", "O", "O", "O", "O", "O", "O", "Zr", "Ti", "Ti", "Zr", "Pb", "Pb", "Pb", "Pb"], "cell": [[5.775, 0.0, 0.0], [0.0, 5.775, 0.0], [-0.062011, 0.0, 7.969606]], "positions": [[1.427381, 1.48396, 7.708891], [4.280879, 1.479281, 0.260762], [1.43211, 4.295719, 7.708845], [4.285608, 4.29104, 0.260715], [0.299348, 0.001739, 2.062203], [2.557147, 2.889239, 1.9226], [1.362373, 1.408219, 4.245565], [4.345886, 1.40354, 3.724088], [1.367103, 4.37146, 4.245518], [4.350615, 4.366781, 3.724042], [5.413641, -0.001739, 5.907403], [3.155842, 2.885761, 6.047006], [-0.0, 0.0, 0.0], [2.8875, 2.8875, -0.0], [-0.031006, 0.0, 3.984803], [2.856494, 2.8875, 3.984803], [2.952433, -0.003786, 1.985648], [-0.095938, 2.883714, 1.999156], [2.760556, 0.003786, 5.983959], [0.033927, 2.891286, 5.970451]]}}, {"material": "PbHf₀.₇₅Sn₀.₂₅O₃", "is_an_ordered_model_of_an_alloy": true, "strains_along_the_cell_vectors_in_the_plane_percent": [-0.43, -0.43], "principal_strains_in_the_plane_percent": [-0.43, -0.43], "strain_along_the_growth_percent": 0.3, "mean_bonds_A": {"Hf–O": 2.083, "Sn–O": 2.067}, "mean_B_O_B_angles_degrees": {"in the plane": 159.5, "across the plane": 160.6}, "electronic_permittivity_r2scan": 5.7, "share_of_exact_exchange": 0.176, "orbitals_of_the_edges_r2scan": {"valence": {"O 2p": 0.751, "Pb 6s": 0.238}, "conduction": {"O 2s": 0.201, "O 2p": 0.088, "Hf 6s": 0.008, "Hf 5d": 0.086, "Sn 5s": 0.034, "Pb 6p": 0.577}}, "gap_eV": {"r²SCAN": 3.189, "HSE06": 3.806, "dielectric-dependent hybrid": 3.957, "that hybrid with spin–orbit coupling": 3.633}, "structure_before_relaxing_A": {"symbols": ["O", "O", "O", "O", "O", "O", "O", "O", "O", "O", "O", "O", "Hf", "Hf", "Hf", "Sn", "Pb", "Pb", "Pb", "Pb"], "cell": [[5.775, 0.0, 0.0], [0.0, 5.775, 0.0], [0.0, 0.0, 8.223285]], "positions": [[1.299375, 1.588125, -0.205593], [4.186875, 1.299375, 0.205593], [1.588125, 4.475625, -0.205593], [4.475625, 4.186875, 0.205593], [0.288735, 0.0, 2.055821], [2.598765, 2.8875, 2.055821], [1.299375, 1.588125, 4.317236], [4.186875, 1.299375, 3.90605], [1.588125, 4.475625, 4.317236], [4.475625, 4.186875, 3.90605], [-0.288735, 0.0, 6.167464], [3.176235, 2.8875, 6.167464], [0.0, 0.0, 0.0], [2.8875, 2.8875, 0.0], [0.0, 0.0, 4.111643], [2.8875, 2.8875, 4.111643], [2.8875, 0.0, 2.055821], [0.0, 2.8875, 2.055821], [2.8875, 0.0, 6.167464], [0.0, 2.8875, 6.167464]]}, "structure_after_relaxing_A": {"symbols": ["O", "O", "O", "O", "O", "O", "O", "O", "O", "O", "O", "O", "Hf", "Hf", "Hf", "Sn", "Pb", "Pb", "Pb", "Pb"], "cell": [[5.775, 0.0, 0.0], [0.0, 5.775, 0.0], [0.000867, -0.002635, 8.226576]], "positions": [[1.224096, 1.661516, 7.978118], [4.111074, 1.225502, 0.255046], [1.664793, 4.546863, 7.971529], [4.551771, 4.110849, 0.248457], [0.345291, 0.028212, 2.057476], [2.531458, 2.925056, 2.063315], [1.308152, 1.589594, 4.385277], [4.179111, 1.305167, 3.842264], [1.596756, 4.467197, 4.384312], [4.467715, 4.182771, 3.841299], [5.430576, -0.030847, 6.1691], [3.244409, 2.847309, 6.16326], [-0.0, -0.0, -0.0], [2.8875, 2.8875, -0.0], [0.000434, -0.001318, 4.113288], [2.887934, 2.886182, 4.113288], [2.909605, -0.066713, 2.070413], [-0.025697, 2.824065, 2.06556], [2.866262, 0.064077, 6.156163], [0.026564, 2.9483, 6.161016]]}}], "superlattice": {"thicknesses_A": {"PbHf₀.₇₅Sn₀.₂₅O₃": 22.6, "PbZr₀.₅Ti₀.₅O₃": 25.9}, "atoms_held": [1, 3, 6, 8, 11, 14, 17, 20, 23, 26, 29, 31, 34, 36, 39, 42, 45, 48, 51, 53, 56, 59, 63, 66, 70, 73, 76, 79, 82, 85, 89, 92, 95, 98, 102, 105, 108, 111, 115, 118], "structure_before_relaxing_A": {"symbols": ["O", "O", "O", "O", "O", "O", "O", "O", "O", "O", "O", "O", "O", "O", "O", "O", "O", "O", "O", "O", "O", "O", "O", "O", "O", "O", "O", "O", "O", "O", "O", "O", "O", "Hf", "Hf", "Hf", "Hf", "Hf", "Hf", "Hf", "Hf", "Sn", "Sn", "Sn", "Pb", "Pb", "Pb", "Pb", "Pb", "Pb", "Pb", "Pb", "Pb", "Pb", "Pb", "O", "O", "O", "O", "O", "O", "O", "O", "O", "O", "O", "O", "O", "O", "O", "O", "O", "O", "O", "O", "O", "O", "O", "O", "O", "O", "O", "O", "O", "O", "O", "O", "O", "O", "O", "O", "O", "O", "O", "Zr", "Zr", "Zr", "Ti", "Ti", "Ti", "Ti", "Ti", "Ti", "Ti", "Zr", "Zr", "Zr", "Pb", "Pb", "Pb", "Pb", "Pb", "Pb", "Pb", "Pb", "Pb", "Pb", "Pb", "Pb", "Pb"], "cell": [[5.775, 0.0, 0.0], [0.0, 5.775, 0.0], [-0.199151, -0.007246, 48.524304]], "positions": [[1.024077, 1.656905, 48.275846], [1.224096, 1.661516, 7.978118], [1.224963, 1.658881, 16.204694], [4.111941, 1.222867, 8.481622], [4.112808, 1.220232, 16.708198], [1.464774, 4.542252, 48.269257], [1.664793, 4.546863, 7.971529], [1.66566, 4.544228, 16.198105], [4.552638, 4.108214, 8.475033], [4.553505, 4.105579, 16.701609], [0.345291, 0.028212, 2.057476], [0.346158, 0.025577, 10.284052], [0.347025, 0.022942, 18.510628], [2.531458, 2.925056, 2.063315], [2.532325, 2.922421, 10.289891], [2.533192, 2.919786, 18.516467], [1.308152, 1.589594, 4.385277], [1.309019, 1.586959, 12.611853], [1.309886, 1.584324, 20.838429], [4.179111, 1.305167, 3.842264], [4.179978, 1.302532, 12.06884], [4.180845, 1.299897, 20.295416], [1.596756, 4.467197, 4.384312], [1.597623, 4.464562, 12.610888], [1.59849, 4.461927, 20.837464], [4.467715, 4.182771, 3.841299], [4.468582, 4.180136, 12.067875], [4.469449, 4.177501, 20.294451], [5.430576, 5.744153, 6.1691], [5.431443, 5.741518, 14.395676], [3.244409, 2.847309, 6.16326], [3.245276, 2.844674, 14.389836], [3.246143, 2.842039, 22.616412], [-0.0, 0.0, 0.0], [0.000867, 5.772365, 8.226576], [0.001734, 5.76973, 16.453152], [2.888367, 2.884865, 8.226576], [2.889234, 2.88223, 16.453152], [0.000434, 5.773682, 4.113288], [0.001301, 5.771047, 12.339864], [0.002168, 5.768412, 20.56644], [2.887934, 2.886182, 4.113288], [2.888801, 2.883547, 12.339864], [2.889668, 2.880912, 20.56644], [2.909605, 5.708287, 2.070413], [2.910472, 5.705652, 10.296989], [2.911339, 5.703017, 18.523565], [5.749303, 2.824065, 2.06556], [-0.02483, 2.82143, 10.292136], [-0.023963, 2.818795, 18.518712], [2.866262, 0.064077, 6.156163], [2.867129, 0.061442, 14.382739], [0.026564, 2.9483, 6.161016], [0.027431, 2.945665, 14.387592], [0.028298, 2.94303, 22.614168], [1.476274, 1.476714, 24.35477], [1.414263, 1.476714, 32.324376], [1.352252, 1.476714, 40.293982], [4.267761, 1.472035, 24.876247], [4.20575, 1.472035, 32.845853], [4.143739, 1.472035, 40.815459], [4.280879, 1.479281, 0.260762], [1.481003, 4.288473, 24.354724], [1.418992, 4.288473, 32.32433], [1.356981, 4.288473, 40.293936], [4.27249, 4.283794, 24.8762], [4.210479, 4.283794, 32.845806], [4.148468, 4.283794, 40.815412], [4.285608, 4.29104, 0.260715], [0.28623, 5.769493, 26.677688], [0.224219, 5.769493, 34.647294], [0.162208, -0.005507, 42.6169], [2.544029, 2.881993, 26.538085], [2.482018, 2.881993, 34.507691], [2.420007, 2.881993, 42.477297], [1.349255, 1.400973, 28.86105], [1.287244, 1.400973, 36.830656], [1.225233, 1.400973, 44.800262], [4.332768, 1.396294, 28.339573], [4.270757, 1.396294, 36.309179], [4.208746, 1.396294, 44.278785], [1.353985, 4.364214, 28.861003], [1.291974, 4.364214, 36.830609], [1.229963, 4.364214, 44.800215], [4.337497, 4.359535, 28.339527], [4.275486, 4.359535, 36.309133], [4.213475, 4.359535, 44.278739], [5.462534, 5.766015, 22.553282], [5.400523, 5.766015, 30.522888], [5.338512, 5.766015, 38.492494], [5.276501, 5.766015, 46.4621], [3.142724, 2.878515, 30.662491], [3.080713, 2.878515, 38.632097], [3.018702, 2.878515, 46.601703], [-0.013118, 5.767754, 24.615485], [-0.075129, 5.767754, 32.585091], [-0.13714, 5.767754, 40.554697], [2.874382, 2.880254, 24.615485], [2.812371, 2.880254, 32.585091], [2.75036, 2.880254, 40.554697], [2.8875, 2.8875, -0.0], [-0.044124, 5.767754, 28.600288], [-0.106135, 5.767754, 36.569894], [-0.168146, 5.767754, 44.5395], [2.843376, 2.880254, 28.600288], [2.781365, 2.880254, 36.569894], [2.719354, 2.880254, 44.5395], [2.939315, 5.763968, 26.601133], [2.877304, 5.763968, 34.570739], [2.815293, 5.763968, 42.540345], [-0.109056, 2.876468, 26.614641], [5.603933, 2.876468, 34.584247], [5.541922, 2.876468, 42.553853], [2.809449, 5.77154, 22.629838], [2.747438, -0.00346, 30.599444], [2.685427, -0.00346, 38.56905], [2.623416, -0.00346, 46.538656], [0.020809, 2.88404, 30.585936], [-0.041202, 2.88404, 38.555542], [-0.103213, 2.88404, 46.525148]]}, "structure_after_relaxing_A": {"symbols": ["O", "O", "O", "O", "O", "O", "O", "O", "O", "O", "O", "O", "O", "O", "O", "O", "O", "O", "O", "O", "O", "O", "O", "O", "O", "O", "O", "O", "O", "O", "O", "O", "O", "Hf", "Hf", "Hf", "Hf", "Hf", "Hf", "Hf", "Hf", "Sn", "Sn", "Sn", "Pb", "Pb", "Pb", "Pb", "Pb", "Pb", "Pb", "Pb", "Pb", "Pb", "Pb", "O", "O", "O", "O", "O", "O", "O", "O", "O", "O", "O", "O", "O", "O", "O", "O", "O", "O", "O", "O", "O", "O", "O", "O", "O", "O", "O", "O", "O", "O", "O", "O", "O", "O", "O", "O", "O", "O", "O", "Zr", "Zr", "Zr", "Ti", "Ti", "Ti", "Ti", "Ti", "Ti", "Ti", "Zr", "Zr", "Zr", "Pb", "Pb", "Pb", "Pb", "Pb", "Pb", "Pb", "Pb", "Pb", "Pb", "Pb", "Pb", "Pb"], "cell": [[5.775, 0.0, 0.0], [0.0, 5.775, 0.0], [-0.199151, -0.007246, 48.524304]], "positions": [[1.274127, 1.57549, 48.393633], [1.224096, 1.661516, 7.978118], [1.207955, 1.673216, 16.208962], [4.111941, 1.222867, 8.481622], [4.111319, 1.22516, 16.698611], [1.360362, 4.403588, 48.427175], [1.664793, 4.546863, 7.971529], [1.667726, 4.555965, 16.20351], [4.552638, 4.108214, 8.475033], [4.533089, 4.123193, 16.68887], [0.251121, 0.194641, 2.055292], [0.346158, 0.025577, 10.284052], [0.340077, 0.092167, 18.493862], [2.669448, 3.021263, 2.013481], [2.532325, 2.922421, 10.289891], [2.530585, 2.95078, 18.501281], [1.472711, 1.468368, 4.368272], [1.309019, 1.586959, 12.611853], [1.262774, 1.62149, 20.756471], [4.454119, 1.595796, 3.882677], [4.179978, 1.302532, 12.06884], [4.202668, 1.32941, 20.272716], [1.455199, 4.337091, 4.305569], [1.597623, 4.464562, 12.610888], [1.594246, 4.467203, 20.772711], [4.242573, 4.442841, 3.870026], [4.468582, 4.180136, 12.067875], [4.418575, 4.205623, 20.346911], [5.46864, 0.10416, 6.162775], [5.431443, 5.741518, 14.395676], [3.207639, 3.000017, 6.1586], [3.245276, 2.844674, 14.389836], [3.12067, 2.993736, 22.626152], [0.02722, 5.701369, 0.030999], [0.000867, 5.772365, 8.226576], [-0.009479, 5.755366, 16.436573], [2.888367, 2.884865, 8.226576], [2.893968, 2.875966, 16.444626], [0.005378, 5.756302, 4.116437], [0.001301, 5.771047, 12.339864], [-0.01249, 5.720489, 20.528405], [2.904679, 2.874419, 4.104389], [2.888801, 2.883547, 12.339864], [2.877802, 2.843243, 20.544814], [2.91565, 5.467462, 1.985587], [2.910472, 5.705652, 10.296989], [2.894872, 5.634228, 18.504432], [5.72291, 2.648961, 2.034349], [-0.02483, 2.82143, 10.292136], [0.005794, 2.695034, 18.520864], [2.869181, 5.620557, 6.125348], [2.867129, 0.061442, 14.382739], [0.038543, 2.730196, 6.109838], [0.027431, 2.945665, 14.387592], [0.047756, 2.639326, 22.611688], [1.433015, 1.575348, 24.441733], [1.414263, 1.476714, 32.324376], [1.351437, 1.522688, 40.342198], [4.296865, 1.563149, 24.794994], [4.20575, 1.472035, 32.845853], [4.180681, 1.553479, 40.771221], [4.3475, 1.587419, 0.191173], [1.518554, 4.38316, 24.415556], [1.418992, 4.288473, 32.32433], [1.346957, 4.332536, 40.296828], [4.221241, 4.373611, 24.757539], [4.210479, 4.283794, 32.845806], [4.089885, 4.373691, 40.752617], [4.275971, 4.409, 0.213568], [0.211503, 0.148701, 26.670675], [0.224219, 5.769493, 34.647294], [0.072533, 0.130007, 42.625285], [2.636101, 3.028479, 26.52779], [2.482018, 2.881993, 34.507691], [2.49122, 3.0432, 42.499993], [1.340533, 1.471765, 28.809517], [1.287244, 1.400973, 36.830656], [1.178929, 1.511076, 44.71353], [4.398699, 1.493284, 28.410301], [4.270757, 1.396294, 36.309179], [4.261907, 1.504867, 44.400056], [1.376013, 4.431845, 28.789783], [1.291974, 4.364214, 36.830609], [1.271883, 4.46287, 44.73036], [4.298334, 4.451553, 28.403353], [4.275486, 4.359535, 36.309133], [4.18165, 4.462592, 44.403705], [5.52258, 0.175983, 22.579474], [5.448267, 0.100771, 30.520513], [5.338512, 5.766015, 38.492494], [5.403571, 0.155796, 46.505672], [3.114344, 3.000433, 30.654114], [3.080713, 2.878515, 38.632097], [2.918057, 3.042322, 46.637506], [-0.020512, 5.669177, 24.613925], [-0.075129, 5.767754, 32.585091], [-0.146727, 5.707039, 40.54158], [2.883703, 2.762996, 24.578247], [2.812371, 2.880254, 32.585091], [2.788619, 2.8114, 40.538845], [2.889214, 2.78182, 0.067573], [-0.062434, 5.662678, 28.609863], [-0.106135, 5.767754, 36.569894], [-0.147302, 5.663993, 44.556944], [2.865125, 2.781412, 28.596894], [2.781365, 2.880254, 36.569894], [2.725267, 2.784845, 44.561239], [2.865377, 5.453075, 26.55408], [2.877304, 5.763968, 34.570739], [2.78191, 5.473876, 42.540785], [5.738031, 2.575544, 26.629092], [5.603933, 2.876468, 34.584247], [-0.148482, 2.586523, 42.610208], [2.862544, 5.460292, 22.644785], [2.754699, 5.543517, 30.594011], [2.685427, -0.00346, 38.56905], [2.713636, 5.45001, 46.612286], [0.012271, 2.655058, 30.552539], [-0.041202, 2.88404, 38.555542], [-0.167019, 2.579515, 46.51837]]}}, "run_times": ["r²SCAN relaxation of a strained layer in the DFT code, 4 runs (20 atoms): 62 to 150 s each on 16 vCPUs (Intel Xeon).", "r²SCAN bands and permittivity of a strained layer in the DFT code, 2 runs (20 atoms): 120 to 290 s each on 16 vCPUs (Intel Xeon).", "r²SCAN, HSE06, dielectric-dependent hybrid and spin–orbit levels of a strained layer in the DFT code, 2 runs (20 atoms): 255 to 256 s each on 16 vCPUs (AMD EPYC, Intel Xeon).", "r²SCAN relaxation of the superlattice (120 atoms): 584 s on 16 vCPUs (Intel Xeon).", "r²SCAN relaxation of the superlattice (120 atoms): 340 s on 16 vCPUs (AMD EPYC)."]}